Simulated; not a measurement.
{"formula": "CsPb2InCl8", "space_group": "P-1", "property": "relaxed structure and formation energy", "method": {"name": "r²SCAN+rVV10", "program": "dft"}, "notes": ["A learned potential took the relaxation's first steps, and DFT finished it. No distortion of lower symmetry was looked for, except any that an order of spins or orbitals brings, so the crystal may be unstable against one.", "The values with spin–orbit coupling rest on a further run, with no atom moved. All the others leave it out. In our tests on four compounds of Pb, formation energies lay 0.12 eV per atom below measured enthalpies on average without the coupling, and 0.03 below with it.", "The hull is built from a list of measured and predicted phases of these elements, in the same method. Most of those were relaxed by a learned potential and then loosely by DFT, which in a few left the potential's cell as it was.", "Without spin–orbit coupling, which lowers free atoms of Tl, Pb, Bi and Po, the cohesive energy is too high.", "A label such as Cl1 counts that element's sites, in the structure's order.", "The formation energy is relative to bcc Cs, fcc Pb, fcc In and Cl₂ molecules.", "Our list of phases has no other structure of this formula, so none was compared.", "Without spin–orbit coupling, the gap in r²SCAN+rVV10 of a halide of Tl or Pb is typically about 10% too narrow.", "With spin–orbit coupling a gap in r²SCAN+rVV10 is usually too narrow, so it needn't be nearer the real one than the gap without."], "structure": {"cell": {"a": 6.484, "b": 6.702, "c": 8.591, "alpha": 86.9, "beta": 69.08, "gamma": 78.95}, "sites": [["Cs", "1a", 0, 0, 0], ["Pb", "2i", 0.3459, 0.4731, 0.2713], ["In", "1f", 0.5, 0, 0.5], ["Cl", "2i", 0.1395, 0.2575, 0.6233], ["Cl", "2i", 0.2648, 0.4613, 0.9738], ["Cl", "2i", 0.2844, 0.7211, 0.5994], ["Cl", "2i", 0.4172, 0.0371, 0.2282]], "relaxed_in": "r²SCAN+rVV10", "before_relaxation": {"source": "a calculated one from the Alexandria database", "space_group": "P-1", "cell": {"a": 6.995, "b": 7.155, "c": 8.671, "alpha": 85.09, "beta": 68.63, "gamma": 74.83}, "sites": [["Cs", "1a", 0, 0, 0], ["Pb", "2i", 0.3661, 0.4647, 0.2704], ["In", "1f", 0.5, 0, 0.5], ["Cl", "2i", 0.1557, 0.2607, 0.6169], ["Cl", "2i", 0.2643, 0.4982, 0.9765], ["Cl", "2i", 0.3025, 0.7358, 0.5796], ["Cl", "2i", 0.4462, 0.0619, 0.2174]]}}, "values": {"formation_energy_eV_per_atom": -1.603, "energy_above_hull_meV_per_atom": 46, "cohesive_energy_eV_per_atom": 3.28, "band_gap_eV": 3.62, "gap_is_direct": false, "least_direct_gap_eV": 3.7, "density_g_per_cm3": 4.59, "volume_Å3_per_atom": 28.52, "magnetic_order": "none", "formation_energy_with_spin_orbit_eV_per_atom": -1.552, "band_gap_with_spin_orbit_eV": 3.44, "least_direct_gap_with_spin_orbit_eV": 3.47, "dimensions_of_bonding": 3, "is_polar": false, "nearest_neighbours_Å": {"In–Cl": 2.48, "Pb–Cl": 2.74, "Cs–Cl": 3.49}, "neighbours": {"Cs": "12 Cl at 3.49 to 3.91 Å", "Pb": "7 Cl at 2.74 to 3.23 Å", "In": "6 Cl (2 at 2.48, 2 at 2.54 and 2 at 2.57 Å) [InCl₆ octahedron, angles 86 to 94°]", "Cl1 and Cl3": "1 In at 2.48 to 2.54 Å, 2 Pb at 3.04 to 3.23 Å and 1 Cs at 3.49 to 3.69 Å", "Cl2": "2 Pb at 2.74 and 2.80 Å (105° apart) and 2 Cs at 3.67 and 3.77 Å", "Cl4": "1 In at 2.57 Å, 1 Pb at 2.89 Å (In–Cl–Pb 88°) and 2 Cs at 3.55 and 3.91 Å"}, "shortest_distances_of_other_pairs_Å": {"Pb–In": 3.8}, "lowest_mixture_of_other_formulas": [{"formula": "PbCl2", "space_group": "Pnma", "share_of_atoms": 0.5, "formation_energy_eV_per_atom": -1.464, "structure_is_from": "the Materials Project"}, {"formula": "Cs3In2Cl9", "space_group": "R-3c", "share_of_atoms": 0.389, "formation_energy_eV_per_atom": -1.942, "structure_is_from": "the Materials Project"}, {"formula": "InCl3", "space_group": "C2/m", "share_of_atoms": 0.111, "formation_energy_eV_per_atom": -1.461, "structure_is_by_analogy": true}], "energy_above_that_mixture_meV_per_atom": 46}, "notes_on_the_results": {"notes": ["Through its 7 Cl, Pb shares a face with 1 In, edges with 3 Pb, and corners with 2 In. Through its 6 Cl, In shares faces with 2 Pb, and corners with 4 Pb. That count leaves out Cs.", "No moments survive from a start with parallel spins.", "The band gap is indirect, from the zone-boundary point k = (0, 0, 0.5) to a point near k = (0.2, 0.01, −0.08). The least direct gap lies at a point near k = (−0.11, 0.05, 0.17). Here k is in the reciprocal axes of the conventional cell."], "on_the_method": {"known_error": "On compounds with a large volume per atom in our tests, it missed measured formation enthalpies by 0.06 eV per atom and volumes by 1.7% on average. Its competing phases and elements may have used any of our builds. Put on one zero, their energies agreed within 0.13 meV per atom in nine of ten, but about one magnetic run in fifty ended in another state."}}, "run_times": {"relaxation_and_ground_state": ["The learned potential PET-MAD, first guess at the structure, which DFT may not use (12 atoms): 28 s on 4 vCPUs (AMD EPYC).", "r²SCAN+rVV10 single point, 2 runs (12 atoms): 14 s (36 k-points, spin-polarised) and 14 s (144 k-points) on 16 vCPUs (Intel Xeon).", "r²SCAN+rVV10 single point (12 atoms, 18 k-points): 13 s on 4 vCPUs (Intel Xeon).", "r²SCAN+rVV10 relaxation (12 atoms, 36 k-points, 9 steps): 12 s on 16 vCPUs (Intel Xeon).", "r²SCAN+rVV10 single point with band energies, 2 runs (12 atoms, 32 k-points): 7 s (bands at 45 k-points) and 15 s (bands at 116 k-points) on 16 vCPUs (Intel Xeon).", "r²SCAN+rVV10+SOC single point with band energies, 2 runs (12 atoms, 18 k-points): 14 s (with a search for the band edges over many further k-points) and 15 s (bands at 15 k-points) on 16 vCPUs (Intel Xeon).", "Together these used 27 vCPU-minutes."]}}